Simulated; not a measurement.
{"formula": "Sc3C2", "space_group": "R-3c", "property": "plasma frequency and Fermi velocity", "method": {"name": "r²SCAN", "program": "The DFT code and BoltzTraP2 26.3.1", "known_error": "In our tests on 28 metals, its plasma frequencies missed the measured ones by 13% in the median and were mostly too high, most of all in the magnets Fe and FeSn, at 1.7 and 2.6 times the measured."}, "notes": ["BoltzTraP2 interpolated the bands from 1064 irreducible k-points. The sums over the Fermi surface are at 300 K, without spin–orbit coupling. The plasma frequency is Drude's, unscreened. All electrons are taken to have one mean free path λ, which isn't calculated. Correlations that make electrons heavier are left out.", "These are the figures of the magnetic order that is given, and can change much with that order."], "caution": "The crystal's structure or ground state is in some doubt; see the notes after the results.", "structure": {"cell": {"a": 5.719, "c": 16.168}, "sites": [["Sc", "18e", 0.3105, 0, 0.25], ["C", "12c", 0, 0, 0.1544]], "relaxed_in": "r²SCAN", "starting_structure": "a calculated one from the Alexandria database"}, "values": {"plasma_frequency_eV": 2.3, "rms_fermi_velocity_1e5_m_per_s": 2.22, "resistivity_times_mean_free_path_1e-16_ohm_m2": 22.4, "lowest_plasma_frequency_eV": 1.64, "highest_plasma_frequency_eV": 3.24, "resistivity_times_mean_free_path_along_best_axis_1e-16_ohm_m2": 12.6, "resistivity_times_mean_free_path_along_worst_axis_1e-16_ohm_m2": 36.6, "spin_polarisation_of_current_percent": 33}, "ground_state": {"method": "r²SCAN", "program": "dft", "energy_above_hull_meV_per_atom": 74, "magnetic_order": "ferromagnetic", "kind_of_order_is_decided_in_this_method": false}, "notes_on_the_results": {"notes": ["The plasma frequency is 1.64 eV in the ab plane and 3.24 along c, with a root mean square of 2.30.", "The resistivity times λ is 36.6 × 10⁻¹⁶ Ω m² in the ab plane and 12.6 along c, with a harmonic mean of 22.4.", "The mean plasma frequency is 1.88 eV for the majority spin and 1.33 eV for the minority spin, which add in squares. In these sums the two spins have 0.40 and 0.23 states per eV and atom, with root-mean-square velocities of 2.28 and 2.11 × 10⁵ m/s. With one relaxation time, the current's spin polarisation is 33%, in favour of the majority spin.", "The remaining notes are on the crystal's structure and ground state.", "Another structure of this formula, one from Alexandria in space group P-3m1, lies 48 meV per atom below the crystal.", "The magnetic order is undecided, since the lowest states are too close to rank with confidence. DFT often gives a metal weak moments that the real one lacks, so this one's may not be real."]}, "run_times": {"this_property": ["r²SCAN single point with band energies, 7 runs (10 atoms, 675 k-points, spin-polarised): from 11 s (bands at 55 k-points) to 31 s (bands at 1,064 k-points) on 16 vCPUs (AMD EPYC), summing to 2.7 min.", "BoltzTraP2, band interpolation and Boltzmann transport, 4 runs (10 atoms, 8 bands): from 5 s (55 irreducible k-points) to 11 s (1,064 irreducible k-points) on 4 vCPUs (AMD EPYC), summing to 27 s.", "Together these used 45 vCPU-minutes."]}}